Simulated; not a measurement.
{"formula": "Y2Si2O7", "space_group": "P2_1/m", "property": "orbital make-up of the electronic states", "method": {"name": "r²SCAN, with Löwdin's projections of the states", "program": "our DFT code", "known_error": "In our tests on 61 crystals, our DFT code and VASP agreed within 0.05 eV on a centre and 1 point on a share nine times in ten, but another choice of orbitals often changes a share by 10 to 60% of itself, and typically moves a centre by 0.1 eV, or by 0.3 for an early metal's d and 0.7 for a metal's p."}, "notes": ["Our DFT code projects the states on free atoms' orbitals, made orthogonal by Löwdin's method, and our own script averages over energy, so counts and shares are approximate.", "A shell's centre is the mean energy of the middle 80% of its filled states, over all its element's atoms, and its marks are the means around their 10% and 90% points. Its count includes its share of the bonds, so a formally empty shell has one too.", "What a shell has below the lowest energy that is counted, as in the 2s bands of N, O and F, is left out, so its count can be short.", "Energies are from the valence-band top, and states are counted down to −12 eV. A shell may have gaps between its marks, so its centre is a mean and needn't be a level. Weight in a distant band can pull a mark far out, and the centre too.", "The shares of the highest filled and the lowest empty state are means over any states that are degenerate with them. Those within 0.3 eV can differ, since a flatter band nearby can outweigh that state.", "The d shell of Y is wide enough to take in part of the neighbours' states, so its weight in the filled states can be too high.", "The remaining notes are on the crystal's structure and ground state.", "The gap in r²SCAN is typically 20 to 30% too narrow, by our tests."], "caution": "Some of these results are doubtful; see the notes after them.", "structure": {"cell": {"a": 5.061, "b": 8.052, "c": 7.369, "beta": 106.94}, "sites": [["Y", "2a", 0, 0, 0], ["Y", "2d", 0.5, 0, 0.5], ["Si", "2e", 0.0246, 0.25, 0.6057], ["Si", "2e", 0.6011, 0.25, 0.1829], ["O", "2e", 0.3154, 0.25, 0.5568], ["O", "2e", 0.758, 0.25, 0.414], ["O", "2e", 0.819, 0.25, 0.0611], ["O", "4f", 0.0361, 0.58, 0.2982], ["O", "4f", 0.4223, 0.0822, 0.1703]], "relaxed_in": "r²SCAN", "starting_structure": "a calculated one from the Materials Project"}, "values": {"filled_shells": {"Y 4d": {"electrons_per_atom": 1.1, "centre_eV": -2.64, "lower_mark_eV": -4.8, "upper_mark_eV": -0.9}, "Si 3p": {"electrons_per_atom": 0.9, "centre_eV": -3.75, "lower_mark_eV": -6.2, "upper_mark_eV": -1.8}, "O 2p": {"electrons_per_atom": 5.1, "centre_eV": -2.2, "lower_mark_eV": -5.0, "upper_mark_eV": -0.5}}, "shares_within_0.3_eV_of_the_valence_band_top_percent": {"O 2p": 96, "Y 4d": 2, "the rest": 2}, "shares_within_0.3_eV_of_the_conduction_band_bottom_percent": {"Y 4d": 46, "O 2p": 7, "Si 3p": 3, "the rest": 45}, "shares_of_the_highest_filled_state_percent": {"O 2p": 98, "the rest": 2}, "shares_of_the_lowest_empty_state_percent": {"Y 4d": 37, "O 2p": 5, "Si 3p": 2, "the rest": 56}}, "ground_state": {"method": "r²SCAN", "program": "our DFT code", "energy_above_hull_meV_per_atom": 33, "magnetic_order": "none"}, "notes_on_the_results": {"notes": ["The rest of the states lies in shells that aren't named, such as most elements' outer s, or in no orbital, as between the atoms. At the conduction-band bottom it is so large that the named shells are a poor description. Most metals' empty p shells aren't projected on, so their neighbours' counts and shares take in part of that weight.", "The remaining notes are on the crystal's structure and ground state.", "The crystal lies 33 meV per atom above another structure of this formula, a measured one (COD 2013549) in space group C2/m."]}, "run_times": {"this_property": ["Our DFT code, r²SCAN single point with density of states (22 atoms, 60 k-points, 672-point k-mesh for the density of states): 31 s on 16 vCPUs (AMD EPYC)."]}}